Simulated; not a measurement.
{"formula": "LaPSe4", "space_group": "P2_1/m", "property": "refractive index and optical absorption", "method": {"name": "r²SCAN+rVV10 by independent particles, moved to HSE06's gap, without excitons, local fields, phonons or spin–orbit coupling", "program": "dft", "known_error": "In our tests on 54 crystals with direct gaps over 1.2 eV, it missed the refractive index measured below the gap by 3% on average, while Abbe numbers were about a quarter too high, and absorption near the edge was often only half the measured."}, "notes": ["Local fields would lower the index and the absorption most for light polarised perpendicular to its layers. In our tests on four layered semiconductors, that index less the one within the layers was 0.2 to 0.6 too high, so a large birefringence may be half the real one, and a small one many times too small or of the wrong sign. r²SCAN+rVV10 misplaces the f levels of La, so the transitions from or to them are unreliable.", "The onsets share the error of HSE06's gap. In our tests on 150 semiconductors to which it gave 1 to 4 eV, HSE06 missed the measured gap by 0.3 eV on average, and was up to about 1 eV too narrow in ionic ones.", "Coordinates of k are in the reciprocal axes of the conventional cell.", "The remaining notes are on the crystal's structure and ground state.", "The gap in r²SCAN+rVV10 is typically 20 to 30% too narrow, by our tests."], "caution": "The crystal's structure or ground state is in some doubt; see the notes after the results.", "structure": {"cell": {"a": 6.877, "b": 6.819, "c": 7.355, "beta": 93.87}, "sites": [["La", "2e", 0.2149, 0.25, 0.435], ["P", "2e", 0.705, 0.25, 0.2842], ["Se", "2e", 0.4435, 0.25, 0.1047], ["Se", "2e", 0.6469, 0.25, 0.5808], ["Se", "4f", 0.1039, 0.0037, 0.7639]], "relaxed_in": "r²SCAN+rVV10", "starting_structure": "a calculated one from the Open Quantum Materials Database"}, "values": {"refractive_index_at_long_wavelengths": 2.52, "electronic_permittivity": 6.33, "refractive_index_at_589_nm": 2.73, "refractive_index_at_589_nm_by_polarisation": {"at 16° from c": 2.58, "along b": 2.78, "at 20° from a": 2.81}, "birefringence_at_long_wavelengths": 0.167, "birefringence_at_589_nm": 0.228, "abbe_number": null, "onset_of_direct_absorption_at_1_per_μm_eV": 2.59, "onset_above_band_gap_eV": 0.48, "onset_of_direct_absorption_at_10_per_μm_eV": 3.09, "direct_absorption_at_589_nm_per_μm": 0, "efficiency_of_an_ideal_solar_cell_0.5_μm_thick_by_direct_absorption_percent": 12.1}, "ground_state": {"method": "r²SCAN+rVV10", "program": "dft", "energy_above_hull_meV_per_atom": 37, "magnetic_order": "none"}, "notes_on_the_results": {"notes": ["Every transition is moved up by 0.51 eV, which makes the least direct gap 2.15 eV, as in HSE06. The band gap in HSE06 is 2.11 eV, and without phonons nothing is absorbed between the two.", "The transition across r²SCAN+rVV10's least direct gap, at a point near k = (0.07, 0, −0.4), is weak: its Kane energy 2|p|²/m is 0.05 eV, as a mean over polarisations. The first transition at that point whose mean Kane energy is 1 eV or more lies 2.08 eV higher.", "Direct absorption that is under 1 per μm, but can still matter in a thick piece, begins at the least direct gap of 2.15 eV.", "Some polarisation reaches 1 per μm at 2.22 eV, and at 2.80 eV all of them do, a spread of 0.58 eV. The first polarisation lies along b and the last at 41° from a, 90° apart. In between, the strongest absorption falls back to 1.0 per μm, at 2.32 eV.", "Up to 9 eV, the mean ε₂, smoothed, has peaks of 8.3 at 5.1 eV and 9.6 at 7.0 eV.", "The mean index rises by 0.2015 from 656 to 486 nm, for an Abbe number of 8.6, which doesn't count, since the crystal absorbs at or near those wavelengths.", "Sunlight (AM1.5G) offers 12.3 mA/cm² above the band gap of 2.11 eV, of which a film 500 nm thick on a mirror, with no reflection at its front, absorbs 7.3. With only the radiative loss of a perfect absorber with that gap, a film's efficiency would be 12.1%.", "The remaining notes are on the crystal's structure and ground state.", "The crystal's relaxation began in space group P-1 with 12 atoms in the primitive cell, and ended within 0.03 Å of the higher symmetry of space group P2_1/m.", "The crystal lies 37 meV per atom above another structure of this formula, one built by analogy with a form of LaPS₄, in space group I4_1/acd."]}, "run_times": {"this_property": ["HSE06 single point with band energies (12 atoms, 36 k-points, bands at 8 k-points): 26 s on 16 vCPUs (AMD EPYC).", "r²SCAN+rVV10 single point with independent-particle optics (12 atoms, 48 k-points, 86 empty bands): 21 min on 4 vCPUs (AMD EPYC).", "r²SCAN+rVV10 single point with independent-particle optics (12 atoms, 48 k-points, 1 k-point for the optics, 47 empty bands): 21 s on 16 vCPUs (AMD EPYC).", "Together these used 96 vCPU-minutes."]}}